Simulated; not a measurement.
{"material": "amorphous Nb₂O₅", "defect": "Pb in place of Nb", "method": "These results are calculated by density functional theory, in the hybrid HSE06 unless a key names another functional. The film is modelled by 6 periodic cells, with no surface, which were chosen from 8 for a low energy and a wide gap. First the learned potential PET-MAD-S 1.6 quenched them from the melt at about 60 K/ps, with springs to keep hot anions from pairing. r²SCAN then aged each by keeping whichever of over 100 local disturbances lowered it, and r²SCAN+rVV10 relaxed it to zero stress. Plain r²SCAN then relaxed its atoms once more. Each site is a random Nb atom of a cell. The film only relaxes about the defect, and isn't melted or annealed with it, so an impurity that was there during growth may be bonded otherwise. Our plane-wave PAW DFT code relaxed each charge at fixed volume and spin, first in r²SCAN (500 eV) from distorted starts and from the neighbouring charges' structures, and then in HSE06 (450 eV) from the best of those, at Γ. Spin–orbit coupling and zero-point motion are left out. Charged cells have Kumagai and Oba's correction, and vertical levels that of Gake et al., both in our own code, with the film's dielectric constants from perturbation theory in r²SCAN, at Γ in one to three of its cells.", "known_error": "In our tests, mostly on vacancies, H and main-group guests in oxides and nitrides, a site's thermodynamic level in HSE06 moved by 0.05 eV in VASP at the same structures (root mean square), by 0.2 in a cell four times as large, and by 0.2 with 60% more starts, which moved a mean of six sites by 0.1. Most hardly moved, and a few by 1 eV or more. Those starts moved HSE06's vertical levels by 0.4 eV, and formation energies in both HSE06 and r²SCAN by 0.2, apart from two sites in Si₃N₄. Where we compared them, HSE06's gaps of such cells lay from about 1.5 eV under measured ones (SiO₂ and AlN) to about 1 over (Nb₂O₅), so whether a level near an edge is in a real film's gap isn't settled.", "check_against_measurements": "In HSE06, eleven vertical levels in amorphous oxides were 0.9 eV from measured absorption, photoemission and detrapping energies (root mean square), which misses our bar of 0.6, though an absorption also has the attraction that these leave out. The error in a change was 1.2 eV, against 2.1 for predicting none. HSE06's thermodynamic levels in two silicate glasses failed against redox potentials in melts: under 80% of pairs were in order, and changes were worse than predicting none. A melt compensates each charge and these cells don't, and the errors follow the defect's charge, by about 1 eV for each unit.", "warnings": ["Some of these results are doubtful; see the notes after them."], "definitions": "A level is the Fermi level at which two relaxed charges are equal in energy, whatever barrier lies between them. A vertical level keeps the atoms of its first charge, and has no attraction between electron and hole. Each method's edges are its own highest filled and lowest empty levels of the same cell with nothing added. They can be tail states, and they and the film's own traps can lie on the miscoordinated atoms that a fast quench leaves. U is the level at which a charge gains an electron less that at which it loses one. It is given only at sites where every carrier is on or beside the defect, and the spin on the Pb changes in both steps with no bond between anions made or broken, so its mean needn't be the difference of the mean levels. A carrier counts as spread if under about half of it lies in a sphere of 15 atoms' volume. So small a cell can't hold a shallow, hydrogen-like state. A state with no unpaired electron is spin-restricted. Each method has its own state of each charge, which is the lowest that it found, except that one with a spread carrier has to be 0.7 eV lower to count, and one with a carrier trapped elsewhere 0.5 eV. Charges that weren't tried can be lower, as the film itself can trap further carriers. A bond is any contact within 0.45 Å of the covalent radii's sum that no third atom bridges at over 80°. Formation energies have the Fermi level at the method's own valence edge, and exchange atoms with fcc Pb and bcc Nb. They leave out what the glass itself gained, where undoing the defect shows a gain. If the Pb held all the change, its formal valence would be the charge plus 5.", "charges_tried": ["0", "−1", "−2", "−3"], "sites": 6, "levels": [{"charges": "0/−1", "above_valence_edge_in_hse06_ev": {"mean": 1.23, "standard_deviation": 0.53, "sites": 6}, "below_conduction_edge_in_hse06_ev": {"mean": 3.08, "standard_deviation": 0.58, "sites": 6}, "above_valence_edge_by_site_in_hse06_ev": [1.91, 1.86, 1.05, 1.04, 0.89, 0.63], "above_valence_edge_where_all_carriers_are_on_or_beside_the_defect_in_hse06_ev": {"mean": 0.9, "standard_deviation": 0.2, "sites": 4}, "above_valence_edge_in_r2scan_ev": {"mean": 0.48, "standard_deviation": 0.41, "sites": 6}, "notes_on_hse06": ["At 4 of the 6 sites the spin changes on the atoms beside the Pb, and hardly on the Pb itself.", "At 2 of the 6 sites a carrier lies mainly on the film's atoms beyond the defect's first neighbours at charge 0, in a trap that the film has anyway or that the defect made."]}, {"charges": "−1/−2", "above_valence_edge_in_hse06_ev": {"mean": 2.75, "standard_deviation": 0.33, "sites": 6}, "below_conduction_edge_in_hse06_ev": {"mean": 1.56, "standard_deviation": 0.28, "sites": 6}, "above_valence_edge_by_site_in_hse06_ev": [2.56, 2.18, 2.96, 2.97, 2.8, 3.01], "above_valence_edge_where_all_carriers_are_on_or_beside_the_defect_in_hse06_ev": {"mean": 2.86, "standard_deviation": 0.19, "sites": 5}, "above_valence_edge_in_r2scan_ev": {"mean": 1.93, "standard_deviation": 0.31, "sites": 6}, "notes_on_hse06": ["At 1 of the 6 sites the spin changes on the atoms beside the Pb, and hardly on the Pb itself.", "At 1 of the 6 sites neither charge is the lowest anywhere in the gap.", "At 1 of the 6 sites a carrier lies mainly on the film's atoms beyond the defect's first neighbours at charge −2, in a trap that the film has anyway or that the defect made."]}, {"charges": "−2/−3", "above_valence_edge_in_hse06_ev": {"mean": 1.97, "standard_deviation": 0.34, "sites": 6}, "below_conduction_edge_in_hse06_ev": {"mean": 2.35, "standard_deviation": 0.31, "sites": 6}, "above_valence_edge_by_site_in_hse06_ev": [1.98, 1.32, 2.13, 2.2, 1.94, 2.24], "above_valence_edge_where_all_carriers_are_on_or_beside_the_defect_in_hse06_ev": {"mean": 2.1, "standard_deviation": 0.13, "sites": 5}, "above_valence_edge_in_r2scan_ev": {"mean": 1.28, "standard_deviation": 0.34, "sites": 6}, "notes_on_hse06": ["At 1 of the 6 sites the spin changes on the atoms beside the Pb, and hardly on the Pb itself.", "At 1 of the 6 sites a carrier lies mainly on the film's atoms beyond the defect's first neighbours at charge −2, in a trap that the film has anyway or that the defect made."]}, {"charges": "−1/−3", "above_valence_edge_in_hse06_ev": {"mean": 2.36, "standard_deviation": 0.33, "sites": 6}, "below_conduction_edge_in_hse06_ev": {"mean": 1.96, "standard_deviation": 0.29, "sites": 6}, "above_valence_edge_by_site_in_hse06_ev": [2.27, 1.75, 2.54, 2.58, 2.37, 2.63], "above_valence_edge_in_r2scan_ev": {"mean": 1.61, "standard_deviation": 0.3, "sites": 6}}, {"charges": "0/−3", "above_valence_edge_in_hse06_ev": {"mean": 1.98, "standard_deviation": 0.13, "sites": 6}, "below_conduction_edge_in_hse06_ev": {"mean": 2.33, "standard_deviation": 0.15, "sites": 6}, "above_valence_edge_by_site_in_hse06_ev": [2.15, 1.79, 2.05, 2.07, 1.88, 1.96], "above_valence_edge_where_all_carriers_are_on_or_beside_the_defect_in_hse06_ev": {"mean": 1.99, "standard_deviation": 0.09, "sites": 4}, "above_valence_edge_in_r2scan_ev": {"mean": 1.23, "standard_deviation": 0.14, "sites": 6}, "notes_on_hse06": ["At 2 of the 6 sites a carrier lies mainly on the film's atoms beyond the defect's first neighbours at charge 0, in a trap that the film has anyway or that the defect made."]}], "vertical_levels": [{"from_charge": "0", "to_charge": "−1", "above_valence_edge_in_hse06_ev": {"mean": 2.59, "standard_deviation": 0.34, "sites": 4}, "below_conduction_edge_in_hse06_ev": {"mean": 1.76, "standard_deviation": 0.33, "sites": 4}, "above_valence_edge_by_site_in_hse06_ev": [null, null, 2.77, 2.9, 2.57, 2.12], "notes_on_hse06": ["At 2 of the 6 sites there is no value, as a carrier lay away from the defect, the orbital nearest the gap wasn't the defect's, the changed state wasn't found on it, or a calculation failed. The mean leaves such sites out."]}, {"from_charge": "−1", "to_charge": "0", "above_valence_edge_in_hse06_ev": {"mean": 0.62, "sites": 1}, "below_conduction_edge_in_hse06_ev": {"mean": 3.61, "sites": 1}, "above_valence_edge_by_site_in_hse06_ev": [0.62, null, null, null, null, null], "notes_on_hse06": ["At 5 of the 6 sites there is no value, as a carrier lay away from the defect, the orbital nearest the gap wasn't the defect's, the changed state wasn't found on it, or a calculation failed. The mean leaves such sites out."]}, {"from_charge": "−1", "to_charge": "−2", "above_valence_edge_in_hse06_ev": {"mean": 4.21, "standard_deviation": 0.1, "sites": 5}, "below_conduction_edge_in_hse06_ev": {"mean": 0.12, "standard_deviation": 0.1, "sites": 5}, "above_valence_edge_by_site_in_hse06_ev": [null, 4.1, 4.26, 4.33, 4.12, 4.25], "notes_on_hse06": ["At 1 of the 6 sites there is no value, as a carrier lay away from the defect, the orbital nearest the gap wasn't the defect's, the changed state wasn't found on it, or a calculation failed. The mean leaves such sites out.", "At 1 of the 6 sites it lies within the conduction band."]}, {"from_charge": "−2", "to_charge": "−1", "above_valence_edge_in_hse06_ev": {"mean": 1.61, "standard_deviation": 0.16, "sites": 4}, "below_conduction_edge_in_hse06_ev": {"mean": 2.74, "standard_deviation": 0.19, "sites": 4}, "above_valence_edge_by_site_in_hse06_ev": [null, null, 1.6, 1.64, 1.41, 1.8], "notes_on_hse06": ["At 2 of the 6 sites there is no value, as a carrier lay away from the defect, the orbital nearest the gap wasn't the defect's, the changed state wasn't found on it, or a calculation failed. The mean leaves such sites out."]}, {"from_charge": "−2", "to_charge": "−3", "above_valence_edge_in_hse06_ev": {"mean": 3.48, "standard_deviation": 0.21, "sites": 5}, "below_conduction_edge_in_hse06_ev": {"mean": 0.85, "standard_deviation": 0.27, "sites": 5}, "above_valence_edge_by_site_in_hse06_ev": [3.82, null, 3.33, 3.44, 3.3, 3.5], "notes_on_hse06": ["At 1 of the 6 sites there is no value, as a carrier lay away from the defect, the orbital nearest the gap wasn't the defect's, the changed state wasn't found on it, or a calculation failed. The mean leaves such sites out."]}, {"from_charge": "−3", "to_charge": "−2", "above_valence_edge_in_hse06_ev": {"mean": 0.95, "standard_deviation": 0.34, "sites": 5}, "below_conduction_edge_in_hse06_ev": {"mean": 3.38, "standard_deviation": 0.3, "sites": 5}, "above_valence_edge_by_site_in_hse06_ev": [0.42, null, 1.15, 1.13, 0.8, 1.24], "notes_on_hse06": ["At 1 of the 6 sites there is no value, as a carrier lay away from the defect, the orbital nearest the gap wasn't the defect's, the changed state wasn't found on it, or a calculation failed. The mean leaves such sites out."]}], "u_by_charge_in_hse06_ev": {"−2": {"mean": -0.81, "standard_deviation": 0.04, "sites": 4}}, "states_in_hse06": [{"charge": "0", "sites_by_where_its_carriers_lie": {"on or beside the defect": 4, "some trapped elsewhere in the film": 2}, "sites_where_it_is_the_lowest_of_the_charges_tried_somewhere_in_the_gap": 6, "sites_by_unpaired_electrons": {"1": 6}, "sites_by_element_with_most_spin": {"O": 6}, "sites_with_a_new_bond_between_anions": {"O–O": 2}, "the_guests_spin_and_bonds_are_of": "the 4 of these sites with no carrier elsewhere", "spin_on_the_added_Pb_where_the_state_has_unpaired_electrons": {"mean": -0.01, "standard_deviation": 0.01, "sites": 4}, "bonds_of_the_added_Pb": {"O": {"mean_number": 5.5, "mean_length_angstrom": 2.13}}, "formation_energy_in_r2scan_ev": {"mean": 8.75, "standard_deviation": 0.24, "sites": 6}}, {"charge": "−1", "sites_where_it_is_the_lowest_of_the_charges_tried_somewhere_in_the_gap": 5, "sites_by_unpaired_electrons": {"0": 6}, "sites_with_a_new_bond_between_anions": {"O–O": 1}, "bonds_of_the_added_Pb": {"O": {"mean_number": 5.3, "mean_length_angstrom": 2.16}}, "formation_energy_in_r2scan_ev": {"mean": 9.24, "standard_deviation": 0.35, "sites": 6}}, {"charge": "−2", "sites_by_where_its_carriers_lie": {"on or beside the defect": 5, "some trapped elsewhere in the film": 1}, "sites_where_it_is_the_lowest_of_the_charges_tried_somewhere_in_the_gap": 0, "sites_by_unpaired_electrons": {"1": 6}, "sites_by_element_with_most_spin": {"Pb": 4, "O": 2}, "the_guests_spin_and_bonds_are_of": "the 5 of these sites with no carrier elsewhere", "spin_on_the_added_Pb_where_the_state_has_unpaired_electrons": {"mean": 0.25, "standard_deviation": 0.14, "sites": 5}, "bonds_of_the_added_Pb": {"O": {"mean_number": 4.8, "mean_length_angstrom": 2.26}}, "formation_energy_in_r2scan_ev": {"mean": 11.17, "standard_deviation": 0.33, "sites": 6}}, {"charge": "−3", "sites_by_where_its_carriers_lie": {"on or beside the defect": 6}, "sites_where_it_is_the_lowest_of_the_charges_tried_somewhere_in_the_gap": 6, "sites_by_unpaired_electrons": {"0": 6}, "bonds_of_the_added_Pb": {"O": {"mean_number": 4.0, "mean_length_angstrom": 2.36}}, "formation_energy_in_r2scan_ev": {"mean": 12.45, "standard_deviation": 0.63, "sites": 6}}], "film": {"cells": 6, "atoms_in_a_cell": {"Nb": 30, "O": 75}, "atoms_of_all_its_cells_by_number_of_bonds_in_r2scan": {"Nb": {"4": 2, "5": 55, "6": 112, "7": 11}, "O": {"1": 3, "2": 316, "3": 127, "4": 4}}, "density_in_r2scan_rvv10_g_per_cm3": 4.32, "static_dielectric_constant_in_r2scan": 28.46, "electronic_dielectric_constant_in_r2scan": 4.97, "gap_in_hse06_ev": 4.31, "gap_in_r2scan_ev": 3.21, "cells_found_to_trap_one_hole_stably_with_nothing_added_in_hse06": "6 of 6", "level_of_that_hole_above_valence_edge_in_hse06_ev": {"mean": 1.13, "standard_deviation": 0.15, "sites": 6}, "cells_found_to_trap_one_electron_stably_with_nothing_added_in_hse06": "6 of 6", "level_of_that_electron_above_valence_edge_in_hse06_ev": {"mean": 3.94, "standard_deviation": 0.12, "sites": 6}}, "notes_on_the_results": {"warnings": ["A later check found that this learned potential's quench tends to leave Nb₂O₅ too open. We haven't tested how that affects the defects."]}, "run_times": ["a batch of r²SCAN relaxations in our DFT code, 145 runs (105 atoms): 14 to 787 s each on 16 vCPUs (AMD EPYC, Intel Xeon).", "a batch of HSE06 relaxations in our DFT code, 45 runs (105 atoms): 46 to 1,234 s each on 16 vCPUs (AMD EPYC, Intel Xeon).", "a batch of HSE06 single points in our DFT code, 6 runs (105 atoms): 83 to 372 s each on 16 vCPUs (AMD EPYC)."]}